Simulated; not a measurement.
{"formula": "La2Co", "space_group": "C2/m", "property": "Bader charges", "method": {"name": "r²SCAN, with Bader's analysis of the density", "program": "our DFT code", "known_error": "In our tests on over 100 crystals, our DFT code's and VASP's mean charges of an element differed by 0.01 e in the median, and by about 0.3 e at most, in perchlorates, where our DFT code's match a calculation with all the electrons."}, "notes": ["Sites are numbered by element in the order of the structure's list, and are given only where an element's atoms differ by 0.05 e or more.", "A Bader charge is not an oxidation state: in a salt it's usually smaller, and in an alloy it also counts how the atoms share the space.", "Our own script averages the atoms' charges, and gives any maximum of the density on a bond between two like atoms of a non-metal or metalloid to those atoms.", "Electrons between the atoms, as in an electride, count as an atom's unless the density has a maximum there.", "The remaining notes are on the crystal's structure and ground state.", "r²SCAN puts the magnetic metals Cr, Fe and Co too low in energy beside many of their compounds, so one that has been made can seem unstable, most of all where that element is among its competing phases."], "caution": "The crystal's structure or ground state is in some doubt; see the notes after the results.", "structure": {"cell": {"a": 13.528, "b": 3.846, "c": 8.865, "beta": 131.97}, "sites": [["La", "4i", 0.0596, 0, 0.2624], ["La", "4i", 0.285, 0, 0.2117], ["Co", "4i", 0.4102, 0, 1.0107]], "relaxed_in": "r²SCAN", "starting_structure": "a calculated one from the Alexandria database"}, "values": {"mean_charges_e": {"La": 0.66, "Co": -1.32}, "charges_of_unlike_sites_e": {"La1": 0.62, "La2": 0.69}, "mean_basin_volumes_Å3": {"La": 32.0, "Co": 21.8}}, "ground_state": {"method": "r²SCAN", "program": "our DFT code", "energy_above_hull_meV_per_atom": 59, "magnetic_order": "none"}, "notes_on_the_results": {"notes": ["The remaining notes are on the crystal's structure and ground state.", "The crystal's relaxation moved far from the starting structure.", "Another structure of this formula, one from Alexandria in space group Pnma, lies 29 meV per atom below the crystal."]}, "run_times": {"this_property": ["Our DFT code, r²SCAN single point with Bader charges (6 atoms, 540 k-points): 49 s on 4 vCPUs (Intel Xeon)."]}}